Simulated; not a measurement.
{"material": "amorphous SiO₂/largely crystalline HfO₂ with an oxide layer of Be", "family": "dipole layers between amorphous silica and largely crystalline hafnia", "design": {"dopant": "Be", "codopant": null, "share": 50}, "added_cations_1e14_per_cm2": {"Be": 7.26}, "method": "Learned potentials made this structure. NEP89 quenched the two films, and PET-MAD relaxed them, and then, with every mass set to 25 u, melted the middle of the stack at 5000 K, held it at 3200 K for 4.5 ps, cooled it to 1400 K in 9 ps and then to 100 K, and relaxed it. r²SCAN at 500 eV (PAW, Γ point, dipole correction) then relaxed it for up to 12 steps, towards 0.12 eV/Å. Atoms tagged 0 stayed where the potentials put them, and those tagged 2 moved as one body. The undoped stacks' and crystalline oxides' values were calculated beforehand in the DFT code, with the same PAW files. A threshold shift is the vacuum step of a blank, which is the same stack with a layer of HfO₂, less this stack's.", "check_against_measurements": "This method missed its check: for six elements, differences between mean shifts were 0.32 V off, where 0.25 was allowed and predicting no change gives 0.44. That supports a large change's direction, and not its size. The other quantities are unchecked. No measured shift was compared for Be.", "limits": "There is no silicon channel, gate metal or fixed charge, and the layer was put at the interface by hand. The potentials have no explicit long-range electrostatics. PET-MAD's energies favour large dipoles more than r²SCAN's do, so it probably exaggerates differences between layers. The slab's free faces can set its gap. The melt's height is fixed by an assumed volume for each oxide, which the added thickness mostly repeats.", "note": "This is one small glass. Its step scatters from glass to glass by 0.6 to 1.2 V, depending on the layer, so only the mean of many is a prediction. A state's shares are as the DFT code divides it among the atoms, and another division would give other shares.", "zero_of_the_shifts": "The blank only adds HfO₂ to HfO₂, which should shift nothing, yet its vacuum step lies 0.26 ± 0.05 V from that of the stack with no layer, for an unknown cause. So the zero of these shifts is unsure by about that much, and those from the blank were mostly more negative than the measured ones.", "threshold_shift_of_all_cells_V": {"mean": 0.151, "standard_error": 0.078, "cells": 127, "mean_from_the_stack_with_no_layer": 0.411}, "r2SCAN": {"vacuum_step_hafnia_less_silica_eV": -1.265, "slab_gap_eV": 4.219, "highest_filled_state_shares": {"O": 0.94, "Si": 0.0, "Hf": 0.06, "Be": 0.0}, "lowest_empty_state_shares": {"O": 0.39, "Si": 0.0, "Hf": 0.61, "Be": 0.0}, "threshold_shift_V": -0.002, "largest_force_left_eV_per_angstrom": 0.099, "dopants": {"Be": {"effective_coordination_number": 3.44, "oxygen_bond_angstrom": 1.612, "share_of_its_oxygens_on_Si": 0.59, "share_of_its_oxygens_on_Hf": 0.59}}, "Si_O_Si_bridges": 41, "oxygens_on_one_Si": 14, "O_O_bonds": 0}, "structure_from_the_learned_potentials": {"cell_angstrom": [10.5, 10.5, 28.0], "elements": "O O Si O O O O O O Si Si O Si Si Si O O O Si O O O Si O O O Si Si O O Si O O O Si O Si O O Si O O O O O Si O Si O Si Si O O Si Si Si O O O O O Si O O O O Si Si O O O O Hf O O Hf Hf O O Hf O O O Hf O O O O O O O O O Hf O O O Hf Hf O O Hf O Hf O O Hf O Hf O Hf O O O Hf O Hf Hf O O O O O Hf Hf O Hf Hf Hf Hf O O O O O O Hf O O O O Hf O O O O Be Be Be Be Be O O O Be Be O O O Be", "tags": "0111101110000010111110111110000101101110001000100110001101101110110101012112212111112221121122221122211112222121211112222211211211111122112222221111111111111111", "positions_angstrom": [[4.499, 5.243, 8.299], [2.145, 2.915, 9.903], [6.817, 4.918, 11.701], [5.644, 7.282, 14.717], [3.634, 7.743, 12.246], [5.368, 9.921, 8.129], [2.215, 1.187, 16.71], [10.107, 10.344, 10.25], [10.14, 5.369, 10.781], [0.792, 3.009, 8.949], [7.914, 2.068, 6.675], [8.447, 5.785, 8.808], [2.76, 0.124, 5.934], [0.438, 2.083, 6.164], [8.957, 6.309, 10.218], [2.792, 8.955, 5.521], [3.429, 5.976, 13.881], [9.397, 7.836, 9.988], [0.315, 5.145, 12.228], [7.799, 6.166, 11.337], [9.58, 8.7, 12.383], [0.823, 3.657, 5.78], [4.41, 8.46, 10.962], [6.051, 1.018, 10.157], [7.673, 9.635, 10.884], [3.415, 2.679, 12.377], [2.051, 2.653, 11.512], [3.788, 9.513, 8.322], [1.086, 4.467, 8.23], [6.609, 2.054, 5.67], [2.963, 7.455, 6.352], [5.067, 7.22, 10.112], [4.731, 3.863, 6.044], [7.63, 3.696, 12.393], [4.7, 5.625, 9.886], [4.02, 1.155, 5.516], [2.96, 6.23, 12.323], [1.364, 6.373, 12.377], [5.344, 9.478, 11.772], [8.201, 5.135, 7.351], [9.337, 1.757, 5.922], [6.716, 5.608, 6.782], [9.026, 1.412, 12.034], [8.079, 3.522, 7.379], [2.84, 0.066, 7.554], [6.01, 0.874, 8.544], [5.902, 4.64, 10.388], [5.057, 2.26, 6.202], [9.622, 5.495, 6.581], [10.181, 1.304, 10.988], [3.529, 2.31, 13.993], [3.342, 8.028, 7.829], [1.396, 0.926, 5.474], [5.08, 5.308, 6.769], [10.0, 8.926, 13.902], [6.175, 5.787, 14.35], [7.493, 1.018, 7.865], [2.836, 3.474, 14.975], [5.801, 5.558, 12.792], [1.676, 6.366, 6.369], [3.451, 5.438, 10.975], [6.489, 0.076, 11.427], [10.077, 2.57, 9.922], [4.261, 6.503, 5.971], [3.538, 9.372, 9.938], [5.05, 2.165, 14.433], [0.707, 5.04, 6.718], [9.207, 9.169, 10.877], [0.707, 1.94, 7.746], [1.148, 3.797, 12.228], [5.08, 1.998, 7.815], [6.68, 0.937, 12.799], [9.026, 4.7, 20.987], [9.126, 2.217, 18.8], [2.756, 0.907, 14.097], [3.774, 2.113, 22.092], [7.274, 2.114, 22.094], [4.139, 2.67, 17.564], [5.523, 6.062, 22.467], [2.258, 10.039, 15.357], [0.274, 4.876, 16.9], [5.261, 7.378, 17.946], [9.036, 10.081, 18.774], [9.1, 9.138, 16.681], [0.27, 8.837, 20.711], [9.027, 3.258, 22.516], [3.774, 8.836, 20.708], [7.375, 5.21, 17.042], [7.062, 2.69, 17.374], [3.778, 6.114, 20.509], [8.433, 0.606, 16.617], [7.752, 5.438, 14.505], [7.268, 8.835, 20.709], [9.019, 9.949, 20.994], [7.272, 6.116, 20.509], [9.02, 0.814, 22.466], [2.035, 4.908, 18.863], [0.334, 6.175, 18.396], [5.522, 9.952, 20.997], [7.278, 3.586, 20.7], [2.023, 3.256, 22.51], [0.362, 1.009, 18.286], [5.576, 0.146, 18.628], [5.563, 3.962, 17.083], [9.107, 4.98, 18.915], [0.274, 6.117, 20.507], [5.527, 4.702, 20.985], [5.523, 0.817, 22.473], [0.271, 7.359, 22.097], [0.097, 2.454, 16.796], [3.772, 7.36, 22.097], [1.06, 9.098, 14.099], [9.018, 8.504, 22.521], [5.391, 4.958, 18.825], [9.019, 3.652, 17.398], [1.875, 2.258, 18.824], [7.292, 6.703, 18.26], [0.272, 2.113, 22.091], [2.022, 6.06, 22.463], [3.776, 3.584, 20.699], [2.022, 0.814, 22.464], [0.27, 0.865, 20.507], [7.244, 8.364, 16.94], [7.472, 0.96, 18.385], [7.269, 7.36, 22.098], [9.291, 7.427, 17.974], [2.011, 3.364, 17.07], [2.022, 9.948, 20.992], [5.267, 8.818, 16.244], [3.642, 6.256, 18.403], [3.483, 9.56, 17.173], [0.657, 9.57, 16.909], [1.977, 7.472, 18.181], [9.232, 10.137, 14.679], [3.78, 0.865, 20.51], [2.022, 8.503, 22.52], [3.575, 0.87, 18.316], [1.93, 10.143, 18.966], [7.27, 0.866, 20.51], [0.274, 3.586, 20.696], [5.519, 8.507, 22.526], [2.026, 4.7, 20.985], [9.023, 6.062, 22.465], [5.525, 3.26, 22.512], [9.436, 7.666, 14.856], [5.307, 4.723, 15.206], [1.964, 9.017, 17.867], [7.92, 2.067, 12.836], [5.861, 0.911, 14.208], [8.455, 4.005, 13.779], [8.723, 1.096, 15.119], [9.801, 5.104, 13.501], [3.631, 8.588, 14.956], [5.923, 10.333, 15.295], [3.628, 4.885, 15.093], [4.126, 7.482, 14.05], [8.44, 2.48, 14.417], [1.178, 1.3, 11.648], [3.437, 5.159, 16.721], [9.084, 6.239, 14.343]]}, "structure_after_r2SCAN": {"cell_angstrom": [10.5, 10.5, 28.0], "elements": "O O Si O O O O O O Si Si O Si Si Si O O O Si O O O Si O O O Si Si O O Si O O O Si O Si O O Si O O O O O Si O Si O Si Si O O Si Si Si O O O O O Si O O O O Si Si O O O O Hf O O Hf Hf O O Hf O O O Hf O O O O O O O O O Hf O O O Hf Hf O O Hf O Hf O O Hf O Hf O Hf O O O Hf O Hf Hf O O O O O Hf Hf O Hf Hf Hf Hf O O O O O O Hf O O O O Hf O O O O Be Be Be Be Be O O O Be Be O O O Be", "tags": "0111101110000010111110111110000101101110001000100110001101101110110101012112212111112221121122221122211112222121211112222211211211111122112222221111111111111111", "positions_angstrom": [[4.499, 5.243, 8.299], [2.151, 2.904, 9.881], [6.828, 5.031, 11.638], [5.637, 7.442, 14.576], [3.656, 7.831, 12.189], [5.368, 9.921, 8.129], [2.099, 1.309, 16.53], [10.176, 10.417, 10.276], [10.156, 5.484, 10.715], [0.792, 3.009, 8.949], [7.914, 2.068, 6.675], [8.447, 5.785, 8.808], [2.76, 0.124, 5.934], [0.438, 2.083, 6.164], [8.96, 6.407, 10.165], [2.792, 8.955, 5.521], [3.389, 6.086, 13.789], [9.355, 7.937, 9.869], [0.336, 5.284, 12.157], [7.81, 6.282, 11.293], [9.511, 8.703, 12.291], [0.823, 3.657, 5.78], [4.454, 8.527, 10.923], [6.01, 1.09, 10.145], [7.696, 9.787, 10.795], [3.464, 2.797, 12.306], [2.069, 2.753, 11.498], [3.788, 9.513, 8.322], [1.086, 4.467, 8.23], [6.609, 2.054, 5.67], [2.963, 7.455, 6.352], [5.096, 7.284, 10.064], [4.731, 3.863, 6.044], [7.639, 3.807, 12.324], [4.707, 5.69, 9.854], [4.02, 1.155, 5.516], [2.938, 6.338, 12.24], [1.349, 6.544, 12.278], [5.404, 9.518, 11.742], [8.201, 5.135, 7.351], [9.337, 1.757, 5.922], [6.716, 5.608, 6.782], [8.997, 1.489, 12.015], [8.079, 3.522, 7.379], [2.84, 0.066, 7.554], [6.01, 0.874, 8.544], [5.916, 4.713, 10.343], [5.057, 2.26, 6.202], [9.622, 5.495, 6.581], [10.19, 1.379, 11.015], [3.594, 2.436, 13.917], [3.342, 8.028, 7.829], [1.396, 0.926, 5.474], [5.08, 5.308, 6.769], [9.959, 9.04, 13.783], [6.168, 5.943, 14.256], [7.493, 1.018, 7.865], [2.816, 3.578, 14.841], [5.799, 5.679, 12.704], [1.676, 6.366, 6.369], [3.432, 5.532, 10.907], [6.498, 0.17, 11.405], [10.074, 2.625, 9.931], [4.261, 6.503, 5.971], [3.533, 9.42, 9.934], [5.112, 2.378, 14.405], [0.707, 5.04, 6.718], [9.204, 9.249, 10.797], [0.707, 1.94, 7.746], [1.212, 3.963, 12.165], [5.08, 1.998, 7.815], [6.657, 1.055, 12.765], [8.9, 4.841, 20.797], [9.005, 2.358, 18.626], [2.935, 0.975, 13.999], [3.649, 2.254, 21.903], [7.149, 2.255, 21.905], [4.022, 2.79, 17.404], [5.398, 6.204, 22.278], [2.221, 10.155, 15.204], [0.135, 5.042, 16.691], [5.163, 7.508, 17.791], [8.924, 10.207, 18.616], [9.029, 9.248, 16.542], [0.145, 8.978, 20.521], [8.901, 3.399, 22.327], [3.648, 8.977, 20.518], [7.256, 5.34, 16.889], [6.952, 2.799, 17.199], [3.652, 6.255, 20.319], [8.457, 0.756, 16.486], [7.749, 5.582, 14.403], [7.143, 8.976, 20.52], [8.893, 10.09, 20.804], [7.146, 6.257, 20.319], [8.894, 0.955, 22.277], [1.915, 5.039, 18.669], [0.228, 6.305, 18.206], [5.396, 10.093, 20.807], [7.153, 3.727, 20.511], [1.898, 3.396, 22.321], [0.232, 1.148, 18.102], [5.465, 0.25, 18.467], [5.458, 4.064, 16.919], [8.993, 5.117, 18.724], [0.149, 6.258, 20.318], [5.401, 4.843, 20.796], [5.397, 0.958, 22.284], [0.145, 7.5, 21.907], [0.004, 2.61, 16.627], [3.647, 7.501, 21.907], [1.016, 9.287, 13.906], [8.892, 8.645, 22.332], [5.263, 5.072, 18.649], [8.902, 3.779, 17.211], [1.757, 2.389, 18.643], [7.202, 6.824, 18.106], [0.147, 2.254, 21.901], [1.896, 6.201, 22.274], [3.651, 3.725, 20.509], [1.897, 0.955, 22.274], [0.144, 1.006, 20.318], [7.167, 8.496, 16.798], [7.363, 1.08, 18.198], [7.143, 7.501, 21.908], [9.189, 7.564, 17.832], [1.91, 3.496, 16.907], [1.896, 10.088, 20.802], [5.2, 8.956, 16.134], [3.536, 6.392, 18.227], [3.385, 9.686, 17.031], [0.577, 9.666, 16.734], [1.873, 7.6, 18.005], [9.162, 10.252, 14.521], [3.654, 1.006, 20.32], [1.896, 8.644, 22.33], [3.458, 1.0, 18.146], [1.804, 10.278, 18.782], [7.144, 1.007, 20.321], [0.149, 3.726, 20.507], [5.394, 8.648, 22.336], [1.9, 4.84, 20.796], [8.897, 6.203, 22.276], [5.399, 3.401, 22.322], [9.444, 7.786, 14.766], [5.258, 4.903, 15.09], [1.853, 9.144, 17.693], [7.898, 2.194, 12.784], [5.865, 1.079, 14.187], [8.462, 4.139, 13.695], [8.745, 1.231, 15.002], [9.815, 5.23, 13.423], [3.584, 8.687, 14.834], [5.878, 10.516, 15.272], [3.579, 5.012, 14.968], [4.111, 7.606, 13.919], [8.44, 2.632, 14.351], [1.153, 1.441, 11.739], [3.341, 5.282, 16.56], [9.098, 6.355, 14.273]]}, "run_times": ["melt and quench of 2 cells with the learned potential PET-MAD, 64 runs (160 atoms): 2,552 to 5,423 s each on 4 vCPUs (AMD EPYC, Intel Xeon).", "r²SCAN relaxation, 127 runs (160 atoms): 100 to 763 s each on 16 vCPUs (AMD EPYC, Intel Xeon).", "HSE06 single point, 4 runs (160 atoms): 381 to 795 s each on 16 vCPUs (AMD EPYC, Intel Xeon)."]}